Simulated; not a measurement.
{"formula": "Se3S2", "space_group": "Cc", "property": "effective masses", "method": {"name": "r²SCAN+rVV10 without spin–orbit coupling or phonons, as the bare bands' conductivity masses, averaged over each edge's carriers at 300 K", "program": "The DFT code and BoltzTraP2 26.3.1", "known_error": "In our tests against HSE06 with spin–orbit coupling, r²SCAN's mean masses were 8% off for the electrons of 12 semiconductors and 13% off for the holes of nine, which were mostly too light."}, "notes": ["A carrier's mass is the harmonic mean over directions.", "The distance to the next band is the least at one k-point, among the states within 0.1 eV of the edge.", "Coordinates of k are in the reciprocal axes of the conventional cell.", "The remaining notes are on the crystal's structure and ground state.", "The gap in r²SCAN+rVV10 is typically 20 to 30% too narrow, by our tests."], "caution": "The crystal's structure or ground state is in some doubt; see the notes after the results.", "values": {"electron_mass_mₑ": 1.1, "electron_masses_by_direction_mₑ": {"at 8° from the normal to the bc plane": 0.5, "at 8° from c": 2.0, "along b": 4.5}, "electron_density_of_states_mass_mₑ": 2.1, "effective_density_of_conduction_states_at_300_K_per_cm3": 7.4e+19, "conduction_bottom_at": "near k = (0.45, 0, −0.45)", "distance_to_the_next_conduction_band_eV": 0.35, "hole_mass_mₑ": 1.8, "hole_masses_by_direction_mₑ": {"normal to the ab plane": 0.8, "along a": 3.4, "along b": 9.2}, "hole_density_of_states_mass_mₑ": 4.7, "effective_density_of_valence_states_at_300_K_per_cm3": 2.6e+20, "valence_top_at": "Γ", "distance_to_the_next_valence_band_eV": 0.02}, "structure": {"cell": {"a": 8.909, "b": 13.42, "c": 5.981, "beta": 114.75}, "sites": [["Se", "4a", 0, 0.0622, 0], ["Se", "4a", 0.1406, 0.3355, 0.477], ["Se", "4a", 0.368, 0.1548, 0.9423], ["S", "4a", 0.2218, 0.179, 0.5437], ["S", "4a", 0.3651, 0.4371, 0.1092]], "relaxed_in": "r²SCAN+rVV10", "starting_structure": "a calculated one from the Open Quantum Materials Database"}, "ground_state": {"method": "r²SCAN+rVV10", "program": "dft", "energy_above_hull_meV_per_atom": 121, "magnetic_order": "none"}, "notes_on_the_results": {"notes": ["The remaining notes are on the crystal's structure and ground state.", "The crystal's relaxation moved far from the starting structure."]}, "run_times": {"this_property": ["r²SCAN+rVV10 single point with band energies, 5 runs (10 atoms, 36 k-points): from 10 s (bands at 54 k-points) to 27 s (bands at 320 k-points) on 16 vCPUs (AMD EPYC), summing to 1.7 min.", "r²SCAN+rVV10 single point with band energies (10 atoms, 36 k-points, bands at 2 k-points): 12 s on 4 vCPUs (AMD EPYC).", "BoltzTraP2, band interpolation and Boltzmann transport (10 atoms, 6 bands, 549 irreducible k-points): 6 s on 4 vCPUs (Intel Xeon).", "Together these used 29 vCPU-minutes."]}}